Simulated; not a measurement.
{"formula": "Li", "space_group": "Im-3m", "property": "the elastic constants, and the bulk, shear and Young's moduli", "method": {"name": "small strains, starting from the crystal as relaxed in LDA", "program": "our DFT code", "run_in": "LDA", "as_run": ["Our DFT code strained the relaxed crystal, in LDA."], "by_quantity": ["elastic constant C₁₁, elastic constant C₁₂, elastic constant C₁₃, elastic constant C₃₃, elastic constant C₄₄, elastic constant C₆₆: LDA; from a calculation that gave no moduli"], "in_general": "The cell is strained slightly along each independent direction, its atoms are relaxed, and the elastic constants are read from the stresses, in the ground state's own method and magnetic order. The moduli are Hill's means for a dense polycrystal at 0 K. They say how a perfect crystal gives at first, and nothing of when it yields or breaks. Our DFT code, VASP or ABINIT gives the forces and stresses, and our own scripts fit the constants to them. Outside our DFT code they also relax the atoms, and they correct VASP's stress for its cutoff."}, "notes": ["Our DFT code strained the relaxed crystal, in LDA."], "caution": "Some of these results are doubtful; see the notes after them.", "structure": {"cell": {"a": 3.362}, "sites": [["Li", "2a", 0, 0, 0]], "relaxed_in": "LDA", "starting_structure": "a measured one from the Crystallography Open Database"}, "values": {"bulk_modulus_in_GPa": null, "shear_modulus_in_GPa": null, "Young's_modulus_in_GPa": null}, "notes_on_the_results": {"notes": ["Elastic constants in GPa (atoms relaxed under strains of about 2%): C₁₁ = 15.6, C₁₂ = 14.7, C₄₄ = 11.3.", "Hill's mean would give a bulk modulus of 15.0 GPa and a shear modulus of 4.0 GPa. Those may be far off, and don't count as results, since a strain in the proportions ε₁ = ε₂ = −0.5, ε₃ = 1 costs too little to tell whether the crystal is mechanically stable."]}, "run_times": {"this_calculation": ["Our DFT code, LDA relaxation in a fixed cell for the elastic constants, 2 runs (1 atom, 28×28×28 k-mesh, 1 step): 4 s each on 4 vCPUs (AMD EPYC)."]}}